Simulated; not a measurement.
{"defect": "a dangling bond on Si, backed by three O", "passivant": "F", "place": "3.6 Å into the amorphous SiO₂ from interface 2, Si(001) under SiO₂", "stack": "SiO₂ on Si(001) (model 3)", "series": ["one dangling bond's passivants (at H113, a dangling bond on Si, backed by three O) in a stack of SiO₂ on Si(001) (model 3), by the passivant", "F on the dangling bonds in a stack of SiO₂ on Si(001) (model 3)", "F, at the dangling bond that H113 leaves in a stack of SiO₂ on Si(001) (model 3), and in stacks of the same bonding, by the stack's biaxial strain", "F, at the dangling bond that H113 leaves in a stack of SiO₂ on Si(001) (model 3), and in stacks of the same bonding, by the channel's share of Ge"], "model": "The clean cell has 208 atoms and is 10.9 × 10.9 Å in the plane. It repeats 18 Å of Si and 12 Å of amorphous SiO₂, with no vacuum. In the plane the Si has r²SCAN's lattice constant (a = 5.444 Å). The film is one small, fully bonded network of about 2.2 g/cm³, which stands in for the glass. The channel's atoms with one, two and three bonds to O number 2, 5 and 2 at interface 1, and 2, 5 and 0 at interface 2. The cell is one of 48 networks that were annealed by switching bonds under a model of springs, with six H atoms on chosen sorts of site. The learned potential PET-MAD relaxed the lowest, and r²SCAN chose among eight for a low energy, a clean gap, a small field in the channel and a usual density. The cell was aged until 47 anneals and pushes with PET-MAD proposed nothing that r²SCAN put 0.01 eV lower. r²SCAN then relaxed its atoms and its period. A real interface has many local structures, and this is only one. The disorder of so small a cell leaves a built-in field of about 0.5 V/nm in the film, in HSE06, which shifts its levels with depth.", "method": "Plane-wave PAW DFT in our DFT code, with waves that fade out about a cutoff of 510 eV and end at 561, the one k-point (¼, ¼, ¼) and 0.01 eV of Gaussian smearing. The meta-GGA r²SCAN and the screened hybrid HSE06 each relaxed all the atoms, at a fixed lattice. The learned potential PET-MAD, which knows no charge, relaxed 12 starts of the bare defect and 40 with the passivant, and proposed their forms. Rough neutral single points, and then the relaxed states' orbitals, suggested which charges could be stable with the Fermi level between about -1.6 and 2.7 eV on HSE06's scale below. No charge past ±4 was tried, nor past ±2 in a cell that differs from the clean one only by an O atom or an added H. r²SCAN relaxed the likeliest forms, and any that were built by rule, with the charge +1, 0 or −1 when bare and 0 with the passivant. In each charge that the passivated one held, it also relaxed any new form among the lowest two that another learned potential found from those forms and 32 or more distortions. For the passivated defect that search had two rounds, whose starts and forms are counted together, repeats included. The second had more and other distortions, and handed up to twice as many forms to r²SCAN. HSE06 relaxed the lowest of them, and further starts. Each charge's lowest state was then solved again with a free spin and a search for lower electronic states. A charge counts only if it stays at the defect, and its periodic images are removed by this study's own solution of Komsa and Pasquarello's model for layered dielectrics. The single points are only of the charges that HSE06 holds. So small a cell can't show a shallow level. A layer's band edges are calculated apart, in the same functional on a k-mesh, and lined up by the potential at its inner atoms. They are the bulk material's, and lack a thin layer's confinement, though a monolayer's are those of the lone sheet. A crystal's have r²SCAN's shift from spin–orbit coupling, which nothing else has, and a glass's lie in the tails of its bands. No energy has vibrations or temperature.", "known_errors": "Against 10 measured activation energies of H₂'s reaction with dangling bonds and of the H's loss, with zero-point terms, HSE06 was 0.35 eV off on average (16% of their size). That missed our marks, but beat predicting no change between like cases. The others' mean misses were: HISS 0.36 eV (17%), r²SCAN 0.39 eV (18%). At the Si and Ge of a channel, its barriers counted from H₂ in the gas were on average 0.33 eV too low (21%), and its energies to free an H atom 0.48 eV too high (18%). Some of the measured barriers count from H₂ dissolved in the oxide, which could move that first error by 0.1 eV (6%) either way. Those are all in Si, SiGe, SiC or SiO₂, and no other material's, passivant's or step's energy was checked. r²SCAN's anharmonic X–H stretches were on average 2.6% from 12 measured ones, some of them on free surfaces. That failed our check, as it did no better between like cases than predicting no change. Against 10 measured levels of dangling bonds at Si and SiC under SiO₂, HSE06 was 0.58 eV off on average (28% of the gap). That failed our check, as it did no better between like cases than predicting no change. On Si its +1/0 levels were on average 0.31 eV too low (28%), and its 0/−1 levels 0.13 eV too high (12%). On SiC those of a C adatom over a second-layer C, which may not be the measured centre, were 2.01 eV too high (62%). Against 46 measured levels of main-group defects in bulk crystals, placed in the middle of such stacks' channels, HSE06 gave a value for 43, and was 0.13 eV off on average (7% of the gap). That missed our marks, but beat predicting no change between like cases. Against 24 measured levels of transition metals placed likewise, HSE06 was 0.18 eV off on average (13% of the gap). That passed our check. Against 9 measured levels in insulators, which are less surely assigned, HSE06 gave a value for 7, and was 0.54 eV off on average (8% of the insulator's calculated gap), mostly too low. That missed our marks, but beat predicting no change between like cases. Against 36 measured valence offsets at insulators, HSE06 was 0.73 eV off on average (36% of their size), mostly too low. That missed our marks, but beat predicting no change between like cases. HSE06's isotropic hyperfine couplings were a median of 22% from 9 measured ones. That missed our marks, but beat predicting no change between like cases. This stack's HSE06 barrier for holes from Si into amorphous SiO₂, as a mean over its interfaces, is 0.69 eV (15%) under the median of 4 laboratories' measurements. This stack's HSE06 barrier for electrons from the valence edge of Si into amorphous SiO₂, as a mean over its interfaces, is 0.55 eV (13%) under the median of 2 laboratories' measurements. A 4×4 k-mesh moved r²SCAN's formation energies of seven defects by up to 0.03 eV (about 1%) in a stack on Si that is 12 Å wide, and a Si vacancy's by 0.18 eV (about 5%) in one of 11 Å. The search for forms had one round unless the method says two, and it can miss a lower one, above all in a glass. After one round, a harder search put some charge over 0.1 eV lower in r²SCAN in 18 of 70 random defects, by 0.55 eV on average (19% of those formation energies) and up to 1.3. After two, a third round did so in 8 of 50 others, by 0.47 eV on average (23% of those formation energies) and up to 1.0. A state with fewer than two unpaired electrons had our DFT code's light search for lower electronic states, and its standard one lowered none of 180 such states. In 139 defects, VASP's r²SCAN levels on the same structures differed by 0.02 eV on average (0.8% of the first layer's HSE06 gap). In 73 cases drawn at random, a wider search from another seed found a passivated form over 0.1 eV lower in r²SCAN for 21, by up to 3.44 eV (74% of its binding energy). In 69 cases, VASP's r²SCAN binding energy on the same structures differed by 0.03 eV on average (0.5%).", "notes": ["The stack was built round an H atom at this site, so a larger passivant may have less room than one that was there as the insulator grew.", "In each charge the search preferred forms in which the passivant stays as a cap on that atom. One with other bonds can be lower.", "The lone interstitial: In HSE06's charge −1 it brings the new bond Si136–F209.", "Bare: In r²SCAN the search found a lower electronic state for charge −1, whose energy is given without a relaxation of its own.", "Bare: In charge 0 the atoms ended in different forms in HSE06 and r²SCAN, so part of their difference is one of structure.", "Bare: The defect may have further levels in its own layer's wider gap, since a charge whose orbital lies in the bands of Si can't be kept on it here.", "Bare: At a level outside the gap of Si, one of the two charges would in time give its carrier to those bands. It stays at the defect here, since this thin cell's gap is wider or its own atoms hold it.", "With the passivant: No other charge was run, as no form had an orbital at the defect that could take one in that range. This cell can't show a shallow level.", "With the passivant: The defect may have further levels in its own layer's wider gap, since a charge whose orbital lies in the bands of Si can't be kept on it here."], "conventions": "Edges, levels and orbitals count from each functional's own valence edge of Si, where that layer comes nearest to the bare defect, though a lone interstitial inside that layer counts from the edge at its own place. A built-in field makes that edge vary with depth, which moves any energy that changes the charge. A binding energy is what it takes to remove the passivant, and a reaction energy is negative where passivation gives energy off. An energy at an edge or at mid-gap has the Fermi level there in Si, and each defect in its lowest held charge. Atoms keep their numbers in the clean stack, added ones follow those, and z runs across the layers. Each near atom is at its periodic image nearest the defect, so a bond may cross the cell's edge. An IAO charge is an atom's charge in our DFT code's intrinsic atomic orbitals.", "band_edges_eV": {"HSE06": {"Si": {"valence": 0.0, "conduction": 1.13}, "amorphous SiO₂": {"valence": -3.92, "conduction": 3.55}}, "HISS": {"Si": {"valence": 0.0, "conduction": 1.41}, "amorphous SiO₂": {"valence": -4.42, "conduction": 4.12}}, "TASK": {"Si": {"valence": 0.0, "conduction": 1.0}, "amorphous SiO₂": {"valence": -3.69, "conduction": 4.8}}, "r²SCAN": {"Si": {"valence": 0.0, "conduction": 0.76}, "amorphous SiO₂": {"valence": -3.33, "conduction": 3.03}}, "G₀W₀ from HSE06, in the bulk crystal, on HSE06's scale, with no like correction to the defect's levels": {"known_error": "G₀W₀'s edges aren't shown to be better than the hybrids'. It has no vertex terms or vibrations, its gap of Si is 1.41 eV, or 26% over the 1.12 measured at room temperature, and a start from r²SCAN made seven crystals' gaps 6 to 15% narrower.", "Si": {"valence": -0.55, "conduction": 0.86}}}, "binding_energy_eV": {"against a free F atom": {"with both in charge 0": {"HSE06": 6.94, "HISS": 7.09, "r²SCAN": 7.04}, "at the valence edge": {"HSE06": 6.86, "HISS": 6.82, "r²SCAN": 7.04}, "at mid-gap": {"HSE06": 6.94, "HISS": 7.09, "r²SCAN": 7.04}, "at the conduction edge": {"HSE06": 6.94, "HISS": 7.09, "r²SCAN": 7.04}}, "against interstitial F, as found at one place 5.2 Å into the amorphous SiO₂": {"at the valence edge, where HSE06 gives that the charge −1": {"HSE06": 4.44, "r²SCAN": 4.08}, "at mid-gap, where HSE06 gives that the charge −1": {"HSE06": 3.96, "r²SCAN": 3.71}, "at the conduction edge, where HSE06 gives that the charge −1": {"HSE06": 3.39, "r²SCAN": 3.33}}}, "reaction_energy_at_mid-gap_eV": {"exchanging atoms with F₂ molecules": {"HSE06": -6.16, "HISS": -6.44, "r²SCAN": -6.18}, "from HF, giving off 1/2 H₂": {"HSE06": -3.26, "HISS": -3.4, "r²SCAN": -3.36}}, "effect on the gap of Si": {"bare, it has a deep level in the gap; with the passivant, it is neutral across the gap": ["HSE06", "HISS"], "bare, it is neutral across the gap; with the passivant, it is neutral across the gap": ["r²SCAN"]}, "lowest_held_charges_as_the_Fermi_level_rises_through_that_gap": {"bare": {"HSE06": ["+1", "0"], "HISS": ["+1", "0"], "TASK": ["0"], "r²SCAN": ["0"]}, "passivated": {"HSE06": ["0"], "HISS": ["0"], "r²SCAN": ["0"]}}, "charge_transition_levels_eV": {"bare": {"+1/0": {"HSE06": 0.08, "HISS": 0.28, "TASK": -0.31, "r²SCAN": -0.27}, "0/−1": {"TASK": 1.78}}, "passivated": "No deep level was found."}, "agreement_of_the_functionals": {"spread_of_the_binding_energy_at_mid-gap": "0.15 eV, or 2% of HSE06's binding energy", "all_give_the_reaction_with_the_elements_one_sign": true, "all_give_one_effect_on_the_gap": false}, "bare_at_mid-gap_in_HSE06": [{"charge": "0", "net_spin_moment_mu_B": 1, "atoms": [{"atom": "Si112", "bonds_angstrom": {"O195": 1.621, "O199": 1.627, "O151": 1.645}, "bond_angles_degrees": [105.6, 109.6, 112.2], "iao_charge": 1.4, "iao_charge_in_the_clean_stack": 1.59}], "largest_move_of_a_host_atom_angstrom": {"within 5 Å": 0.03, "beyond": 0.01}, "hirshfeld_spins": {"Si112": 0.7}, "hyperfine_couplings_MHz": [{"atom": "Si112", "isotope": "Si-29", "isotropic": -1170.3, "principal_values": [-1282.9, -1114.2, -1113.9]}, {"atom": "O199", "isotope": "O-17", "isotropic": -86.4, "principal_values": [-108.5, -76.1, -74.6]}, {"atom": "O195", "isotope": "O-17", "isotropic": -77.2, "principal_values": [-96.5, -68.1, -67.0]}, {"atom": "O151", "isotope": "O-17", "isotropic": -61.1, "principal_values": [-85.9, -49.2, -48.1]}], "localised_orbitals": [{"eV": -0.85, "spin": "up", "filling": 1.0, "share_on_the_near_atoms": 0.65, "largest_shares": {"Si112": 0.42, "O151": 0.07, "O199": 0.07}}], "included_correction_for_periodic_images_eV": 0.0}], "passivated_in_HSE06": [{"charge": "0", "net_spin_moment_mu_B": 0, "atoms": [{"atom": "F209", "bonds_angstrom": {"Si112": 1.576}, "iao_charge": -0.55}, {"atom": "Si112", "bonds_angstrom": {"F209": 1.576, "O195": 1.6, "O199": 1.606, "O151": 1.622}, "bond_angles_degrees": [107.1, 107.7, 108.3, 108.7, 111.3, 113.7], "iao_charge": 1.92, "iao_charge_in_the_clean_stack": 1.59}], "new_bonds_angstrom": {"Si112–F209": 1.58}, "largest_move_of_a_host_atom_angstrom": {"within 5 Å": 0.05, "beyond": 0.01}, "included_correction_for_periodic_images_eV": 0.0, "near_atoms_angstrom": {"F209": [0.37, 0.63, -0.29], "Si112": [-0.37, -0.63, 0.29], "O199": [-1.41, -0.1, 1.4], "O195": [-1.13, -1.38, -0.9], "O151": [0.75, -1.64, 0.89], "Si130": [2.05, -2.39, 0.27], "O143": [2.95, -1.23, -0.42], "Si129": [-2.36, 0.73, 2.42], "Si121": [-1.82, -1.96, -2.22], "O178": [0.63, 3.48, 1.2], "O164": [1.57, -3.48, -0.81], "O145": [-1.71, -0.87, -3.4], "O162": [-1.73, 3.54, 0.02], "O202": [2.89, 2.3, 1.61], "O189": [-3.03, 2.03, 1.71], "O154": [-1.51, 1.2, 3.71], "Si142": [-0.46, 4.42, 0.47], "O176": [-3.35, -2.28, -1.89], "O160": [-1.11, -3.33, 3.15]}}], "run_times": ["r²SCAN relaxation in our DFT code, 24 runs (207 to 209 atoms): 35 to 610 s each on 16 vCPUs (AMD EPYC, AMD EPYC 9755, Intel Xeon, Intel Xeon 6975P-C, Intel Xeon Platinum 8488C).", "search of the defect's forms with the learned potential PET-MAD, 5 runs (207 to 209 atoms): 107 to 323 s each on 16 vCPUs (AMD EPYC, Intel Xeon).", "r²SCAN single point with a search for lower states in our DFT code, 6 runs (207 to 209 atoms): 67 to 482 s each on 16 vCPUs (AMD EPYC, Intel Xeon 6975P-C, Intel Xeon Platinum 8488C).", "r²SCAN rough single points on the proposed forms in our DFT code, 11 runs (207 to 209 atoms): 13 to 468 s each on 16 vCPUs (AMD EPYC, Intel Xeon, Intel Xeon 6975P-C, Intel Xeon Platinum 8488C).", "HSE06 relaxation in our DFT code, 5 runs (207 to 208 atoms): 17 to 24 s each on one H200.", "HSE06 single point with a search for lower states in our DFT code, 4 runs (207 to 208 atoms): 27 to 37 s each on one H200.", "HISS single point with a search for lower states in our DFT code, 4 runs (207 to 208 atoms): 44 to 53 s each on one H200.", "TASK single point with a search for lower states in our DFT code, 4 runs (207 to 208 atoms): 72 to 270 s each on 16 vCPUs (AMD EPYC).", "relaxations with a learned potential, and not DFT, 4 runs (208 to 209 atoms): 6 to 13 s each on one shared H100.", "HSE06 relaxation in our DFT code, 2 runs (208 to 209 atoms): 313 to 349 s each on 16 vCPUs (Intel Xeon).", "HSE06 single point with a search for lower states in our DFT code, 2 runs (208 to 209 atoms): 903 to 2,278 s each on 16 vCPUs (Intel Xeon).", "HISS single point with a search for lower states in our DFT code (208 atoms): 45 s on one H100."]}